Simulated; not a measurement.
{"formula": "BaCdCl4", "space_group": "P4/nbm", "property": "relaxed structure and formation energy", "method": {"name": "r²SCAN+rVV10", "program": "dft"}, "notes": ["A learned potential took the relaxation's first steps, and DFT finished it. No distortion of lower symmetry was looked for, except any that an order of spins or orbitals brings, so the crystal may be unstable against one.", "The hull is built from a list of measured and predicted phases of these elements, in the same method. Most of those were relaxed by a learned potential and then loosely by DFT, which in a few left the potential's cell as it was.", "The formation energy is relative to bcc Ba, hcp Cd and Cl₂ molecules.", "The gap of a halide in r²SCAN+rVV10 is typically 25 to 35% too narrow, by our tests."], "values": {"formation_energy_eV_per_atom": -2.198, "energy_above_hull_meV_per_atom": 32, "cohesive_energy_eV_per_atom": 3.66, "band_gap_eV": 4.6, "gap_is_direct": true, "least_direct_gap_eV": 4.6, "density_g_per_cm3": 3.73, "volume_Å3_per_atom": 29.01, "magnetic_order": "none", "dimensions_of_bonding": 3, "is_polar": false, "nearest_neighbours_Å": {"Cd–Cl": 2.5, "Ba–Cl": 3.14}, "neighbours": {"Ba": "8 Cl at 3.14 Å", "Cd": "4 Cl at 2.50 Å [CdCl₄ tetrahedron, angles 99 to 115°]", "Cl": "1 Cd at 2.50 Å and 2 Ba at 3.14 Å"}, "lowest_mixture_of_other_formulas": [{"formula": "BaCl2", "space_group": "Pnma", "share_of_atoms": 0.5, "formation_energy_eV_per_atom": -3.03, "structure_is_from": "the Materials Project"}, {"formula": "CdCl2", "space_group": "R-3m", "share_of_atoms": 0.5, "formation_energy_eV_per_atom": -1.429, "structure_is_from": "the Materials Project"}], "energy_above_that_mixture_meV_per_atom": 32}, "structure": {"origin_choice": 2, "cell": {"a": 7.247, "c": 6.629}, "sites": [["Ba", "2a", 0.25, 0.25, 0], ["Cd", "2d", 0.75, 0.25, 0.5], ["Cl", "8m", 0.0648, 0.9352, 0.2545]], "relaxed_in": "r²SCAN+rVV10", "before_relaxation": {"source": "a calculated one from the Alexandria database", "space_group": "P4/nbm", "origin_choice": 2, "cell": {"a": 7.42, "c": 6.706}, "sites": [["Ba", "2a", 0.25, 0.25, 0], ["Cd", "2d", 0.75, 0.25, 0.5], ["Cl", "8m", 0.0678, 0.9322, 0.2529]]}}, "notes_on_the_results": {"notes": ["Through its 8 Cl, Ba shares edges with 4 Ba, and corners with 8 Cd. Through its 4 Cl, Cd shares corners with 8 Ba.", "Another structure of this formula, one built by analogy with a form of BaZnCl₄, in space group Pbcn, lies 16 meV per atom above the crystal.", "No moments survive from a start with parallel spins.", "The band gap is direct, at Γ."], "on_the_method": {"known_error": "On compounds with a large volume per atom in our tests, it missed measured formation enthalpies by 0.06 eV per atom and volumes by 1.7% on average. Its competing phases and elements may have used any of our builds. Put on one zero, their energies agreed within 0.13 meV per atom in nine of ten, but about one magnetic run in fifty ended in another state."}}, "run_times": {"relaxation_and_ground_state": ["The learned potential PET-MAD, first guess at the structure, which DFT may not use (12 atoms): 10 s on 4 vCPUs (AMD EPYC).", "r²SCAN+rVV10 single point, 2 runs (12 atoms): 19 s (36 k-points, spin-polarised) and 22 s (108 k-points) on 4 vCPUs (Intel Xeon).", "r²SCAN+rVV10 relaxation (12 atoms, 36 k-points, 5 steps): 21 s on 4 vCPUs (Intel Xeon).", "r²SCAN+rVV10 single point with band energies (12 atoms, 36 k-points, bands at 35 k-points): 8 s on 16 vCPUs (Intel Xeon).", "r²SCAN+rVV10 single point with band energies (12 atoms, 36 k-points, bands at 15 k-points): 28 s on 4 vCPUs (Intel Xeon).", "Together these used 8.8 vCPU-minutes."]}}